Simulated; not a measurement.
{"formula": "C5H7N3S", "space_group": "P2_1/c", "property": "spin–orbit splittings at the band edges", "method": {"name": "r²SCAN with spin–orbit coupling", "program": "dft", "known_error": "In our tests on 11 semiconductors with no atom heavier than tellurium, r²SCAN's split-off energies were typically 5% under the measured ones (in Carrier and Wei, arXiv:cond-mat/0403409), while its gaps are usually too narrow, and its spin splittings have had only one test against measurement (Sakano et al., arXiv:1205.3005)."}, "notes": ["The bands, and so the gap, were made self-consistent with spin–orbit coupling, with no atom moved.", "The crystal has an inversion, which with time reversal keeps every level twofold, so no band's spins are split.", "Coordinates of k are in the reciprocal axes of the conventional cell.", "The remaining notes are on the crystal's structure and ground state.", "In a crystal of molecules, the gap in r²SCAN+rVV10 was typically 35 to 45% narrower than by G₀W₀ in our tests."], "structure": {"cell": {"a": 6.804, "b": 12.567, "c": 9.223, "beta": 128.21}, "sites": [["C", "4e", 0.0747, 0.2296, 0.2815], ["C", "4e", 0.25, 0.132, 0.9862], ["C", "4e", 0.3347, 0.5193, 0.1808], ["C", "4e", 0.3437, 0.6347, 0.138], ["C", "4e", 0.4069, 0.529, 0.6864], ["H", "4e", 0.1025, 0.5149, 0.4047], ["H", "4e", 0.1572, 0.6699, 0.0506], ["H", "4e", 0.2331, 0.0263, 0.5522], ["H", "4e", 0.2318, 0.5127, 0.2355], ["H", "4e", 0.318, 0.5362, 0.7525], ["H", "4e", 0.4206, 0.6089, 0.6469], ["H", "4e", 0.4291, 0.6443, 0.0704], ["N", "4e", 0.0553, 0.141, 0.2342], ["N", "4e", 0.0762, 0.1704, 0.8171], ["N", "4e", 0.2417, 0.0298, 0.0149], ["S", "4e", 0.4827, 0.2166, 0.155]], "relaxed_in": "r²SCAN+rVV10", "starting_structure": "a measured one from the Crystallography Open Database"}, "values": {"r²SCAN_gap_without_the_coupling_eV": 4.07, "r²SCAN_gap_with_the_coupling_eV": 4.07, "valence_top_at": "near k = (0.12, 0, −0.46)", "conduction_bottom_at": "near k = (0.04, 0, −0.21)", "valence_spin_splitting_meV": 0, "valence_spin_splitting_coefficient_α_eV_Å": 0, "conduction_spin_splitting_meV": 0, "conduction_spin_splitting_coefficient_α_eV_Å": 0}, "ground_state": {"method": "r²SCAN+rVV10", "program": "dft", "energy_above_hull_meV_per_atom": 197, "magnetic_order": "none"}, "notes_on_the_results": {"notes": ["Without the coupling, neither edge is a threefold level that lies clear of the other bands, so no split-off energy is given."]}, "run_times": {"this_property": ["r²SCAN single point, 2 runs (64 atoms): 12 s (16 k-points) and 23 s (60 k-points) on 16 vCPUs (Intel Xeon).", "r²SCAN single point with band energies, 3 runs (64 atoms, 16 k-points): from 13 s (bands at 17 k-points) to 38 s (bands at 58 k-points) on 16 vCPUs (Intel Xeon), summing to 76 s.", "r²SCAN+SOC single point with band energies (64 atoms, 16 k-points, with a search for the band edges over many further k-points): 49 s on 16 vCPUs (Intel Xeon).", "Together these used 43 vCPU-minutes."]}}